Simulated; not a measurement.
{"formula": "TlCrH2Cl8", "space_group": "P-1", "property": "relaxed structure and formation energy", "method": {"name": "r²SCAN+U+rVV10 (U = 1 eV on Cr)", "program": "dft", "known_error": "On molecular and organic crystals with hydrogen in our tests, none with a Hubbard U, it put 14 formation energies 0.1 eV per atom below their measured enthalpies, and made volumes 5% too small, on average. Its competing phases and elements may have used any of our builds. Put on one zero, their energies agreed within 0.13 meV per atom in nine of ten, but about one magnetic run in fifty ended in another state."}, "notes": ["A learned potential took the relaxation's first steps, and DFT finished it. No distortion of lower symmetry was looked for, except any that an order of spins or orbitals brings, so the crystal may be unstable against one.", "The values with spin–orbit coupling rest on a further run, with no atom moved and the spins started along c. All the others leave it out.", "The hull is built from a list of measured and predicted phases of these elements, in the same method. Most of those were relaxed by a learned potential and then loosely by DFT, which in a few left the potential's cell as it was.", "The energies of the metals with a U, and of O₂, F₂ and Cl₂, each have a shift that is fitted to measured formation enthalpies.", "A label such as Cl1 counts that element's sites, in the structure's order.", "Through its 6 Cl, Tl shares edges with 2 Cr. Through its 6 Cl, Cr shares edges with 2 Tl.", "Our list of phases has no other structure of this formula, so none was compared.", "Its gap is called direct or indirect in the zone of the magnetic cell, which is twice as large as the crystal's primitive cell and folds its bands.", "In our tests on five chlorides and bromides, the gap in r²SCAN with a U was up to 1.5 eV too narrow.", "r²SCAN+U+rVV10 can choose the wrong magnetic order, or give one to a crystal that really has none."], "values": {"formation_energy_eV_per_atom": -0.914, "energy_above_hull_meV_per_atom": 39, "band_gap_eV": 2.42, "gap_is_direct": false, "least_direct_gap_eV": 2.45, "density_g_per_cm3": 3.33, "volume_Å3_per_atom": 22.51, "magnetic_order": "antiferromagnetic", "kind_of_order_is_decided_in_this_method": true, "net_moment_μB_per_formula_unit": 0.0, "formation_energy_with_spin_orbit_eV_per_atom": -0.907, "band_gap_with_spin_orbit_eV": 2.43, "dimensions_of_bonding": 1, "is_polar": false, "nearest_neighbours_Å": {"H–Cl": 1.45, "Cr–Cl": 2.34, "Tl–Cl": 2.55}, "neighbours": {"Tl": "6 Cl (2 at 2.55 and 4 at 2.63 Å) [TlCl₆ octahedron, angles 80 to 100°]", "Cr": "6 Cl (2 at 2.34, 2 at 2.35 and 2 at 2.39 Å) [CrCl₆ octahedron]", "H": "2 Cl at 1.45 and 1.71 Å (178° apart)", "Cl1 and Cl2": "1 Cr at 2.34 to 2.35 Å and 1 Tl at 2.63 Å (Cr–Cl–Tl 94°)", "Cl3": "1 H at 1.45 Å and 1 Cr at 2.39 Å", "Cl4": "1 H at 1.71 Å and 1 Tl at 2.55 Å"}, "shortest_distances_of_other_pairs_Å": {"Tl–Cr": 3.64}, "lowest_mixture_of_other_formulas": [{"formula": "CrCl3", "space_group": "R-3", "share_of_atoms": 0.333, "formation_energy_eV_per_atom": -1.428, "structure_is_from": "the Materials Project"}, {"formula": "HCl", "space_group": "Cmc2_1", "share_of_atoms": 0.333, "formation_energy_eV_per_atom": -0.576, "structure_is_from": "the Materials Project"}, {"formula": "TlCl3", "space_group": "C2/m", "share_of_atoms": 0.333, "formation_energy_eV_per_atom": -0.855, "structure_is_from": "the Materials Project"}], "energy_above_that_mixture_meV_per_atom": 39}, "structure": {"cell": {"a": 5.939, "b": 6.25, "c": 7.281, "alpha": 89.74, "beta": 89.97, "gamma": 91.8}, "sites": [["Tl", "1a", 0, 0, 0], ["Cr", "1b", 0, 0, 0.5], ["H", "2i", 0.2587, 0.3184, 0.7281], ["Cl", "2i", 0.2073, 0.8201, 0.7235], ["Cl", "2i", 0.2384, 0.8595, 0.277], ["Cl", "2i", 0.2467, 0.3075, 0.529], ["Cl", "2i", 0.2688, 0.3241, 0.9626]], "relaxed_in": "r²SCAN+U+rVV10 (U = 1 eV on Cr)", "before_relaxation": {"source": "a calculated one from the Alexandria database", "space_group": "P-1", "cell": {"a": 6.567, "b": 6.643, "c": 7.407, "alpha": 90.07, "beta": 90.11, "gamma": 91.03}, "sites": [["Tl", "1a", 0, 0, 0], ["Cr", "1b", 0, 0, 0.5], ["H", "2i", 0.2627, 0.2756, 0.7387], ["Cl", "2i", 0.1637, 0.8074, 0.7211], ["Cl", "2i", 0.2044, 0.8504, 0.279], ["Cl", "2i", 0.2498, 0.2624, 0.5355], ["Cl", "2i", 0.275, 0.2873, 0.9578]]}}, "notes_on_the_results": {"notes": ["The strongest bonds, judged by their lengths, form chains, and the shortest contact between those is H–Cl at 3.16 Å. Between atoms other than H it is Cl–Cl at 3.51 Å.", "The formation energy is relative to hcp Tl, Cr's fitted energy, H₂ molecules and Cl₂'s fitted energy.", "Occupations of the d shells' natural orbitals, out of 1 for each spin, with U = 1 eV on Cr: Cr, majority 0.99, 0.98 × 2, 0.39, 0.36 and minority 0.27, 0.25, 0.09, 0.08, 0.07."]}, "run_times": {"relaxation_and_ground_state": ["The learned potential PET-OMat, first guess at the structure, which DFT may not use (12 atoms): 9 s on 4 vCPUs (Intel Xeon).", "r²SCAN+U+rVV10 single point, 17 runs (spin-polarised): from 4 s (12 atoms, 36 k-points) to 15 s (24 atoms, 16 k-points, light settings) on 16 vCPUs, summing to 2.0 min.", "r²SCAN+U+rVV10 single point (12 atoms, 36 k-points, light settings): 10 s on 4 vCPUs (Intel Xeon).", "r²SCAN+U+rVV10 relaxation, 5 runs (spin-polarised): from 12 s (12 atoms, 36 k-points, 2 steps) to 26 s (24 atoms, 72 k-points, 2 steps) on 16 vCPUs (Intel Xeon), summing to 95 s.", "r²SCAN+U+rVV10 single point with band energies, 3 runs (24 atoms, spin-polarised): from 13 s (18 k-points, bands at 11 k-points) to 49 s (72 k-points, bands at 84 k-points) on 16 vCPUs (Intel Xeon), summing to 1.7 min.", "r²SCAN+U+rVV10+SOC single point with band energies (24 atoms, 18 k-points, bands at 11 k-points): 46 s on 16 vCPUs (Intel Xeon).", "Together these used 99 vCPU-minutes."]}}